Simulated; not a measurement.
{"formula": "SrAgTe2", "space_group": "I4/mmm", "property": "plasma frequency and Fermi velocity", "method": {"name": "r²SCAN+rVV10", "program": "The DFT code and BoltzTraP2 26.3.1", "known_error": "In our tests on 28 metals, its plasma frequencies missed the measured ones by 13% in the median and were mostly too high, most of all in the magnets Fe and FeSn, at 1.7 and 2.6 times the measured."}, "notes": ["BoltzTraP2 interpolated the bands from 8410 irreducible k-points. The sums over the Fermi surface are at 300 K, without spin–orbit coupling. The plasma frequency is Drude's, unscreened. All electrons are taken to have one mean free path λ, which isn't calculated. Correlations that make electrons heavier are left out."], "caution": "Some of these results are doubtful; see the notes after them.", "structure": {"cell": {"a": 4.61, "c": 21.724}, "sites": [["Ag", "4d", 0, 0.5, 0.25], ["Sr", "4e", 0, 0, 0.1108], ["Te", "4c", 0, 0.5, 0], ["Te", "4e", 0, 0, 0.3319]], "relaxed_in": "r²SCAN+rVV10", "starting_structure": "a calculated one from the Alexandria database"}, "values": {"plasma_frequency_eV": 4.4, "rms_fermi_velocity_1e5_m_per_s": 14.1, "resistivity_times_mean_free_path_1e-16_ohm_m2": 35.8, "lowest_plasma_frequency_eV": 0.08, "highest_plasma_frequency_eV": 5.38, "resistivity_times_mean_free_path_along_best_axis_1e-16_ohm_m2": 23.9, "resistivity_times_mean_free_path_along_worst_axis_1e-16_ohm_m2": null}, "ground_state": {"method": "r²SCAN+rVV10", "program": "dft", "energy_above_hull_meV_per_atom": 63, "magnetic_order": "none"}, "notes_on_the_results": {"notes": ["The plasma frequency is 5.38 eV in the ab plane and 0.08 along c, with a root mean square of 4.40. On their own k-mesh, these sums have 0.11 states per eV and atom at the Fermi level.", "The resistivity times λ is 23.9 × 10⁻¹⁶ Ω m² in the ab plane and 89000 along c, with a harmonic mean of 35.8. A product of over 999 isn't given as a value, since it is only rough, and the k-mesh's noise can make it far too low.", "A plasma frequency under 0.2 eV may be mostly the k-mesh's noise.", "The remaining notes are on the crystal's structure and ground state.", "The crystal's relaxation began in space group Fmmm with 8 atoms in the primitive cell, and ended within 0.03 Å of the higher symmetry of space group I4/mmm."]}, "run_times": {"this_property": ["r²SCAN+rVV10 single point with band energies, 16 runs (8 atoms, 200 k-points): from 10 s (bands at 320 k-points) to 44 s (bands at 1,367 k-points) on 16 vCPUs, summing to 5.8 min.", "BoltzTraP2, band interpolation and Boltzmann transport, 5 runs (8 atoms, 2 bands): from 4 s (77 irreducible k-points) to 48 s (2,734 irreducible k-points) on 4 vCPUs (AMD EPYC), summing to 68 s.", "BoltzTraP2, band interpolation and Boltzmann transport (8 atoms, 2 bands, 8,410 irreducible k-points): 5.0 min on 32 vCPUs (AMD EPYC).", "Together these used 4.3 vCPU-hours."]}}